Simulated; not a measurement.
{"reaction": "Ti(NMe2)4(C2H4) → Ti(NMe2)4 + C2H4", "what": "Loss of C2H4 from tetrakis(dimethylamido)(ethylene)titanium as a neutral molecule, in the gas", "ligands": {"NMe2": "dimethylamido", "C2H4": "ethylene"}, "about": "Each species is calculated as one uncharged molecule in vacuum, in its lowest form found, whatever its form in a real solid, liquid or vapour. Molecules are chosen to fill series, and some have never been made.", "series": ["Loss of C2H4 from M(NMe2)4(C2H4) as a neutral molecule, in the gas", "Loss of L from Ti(NMe2)4L as a neutral molecule, in the gas", "Loss of C2H4 from Ti(C2H4)Z4 as a neutral molecule, in the gas"], "method": {"program": "The DFT code, in Gaussian basis sets, with all electrons and scalar relativity (X2C).", "structures": "Shapes, conformers and spins were searched with the learned potential OrbMol-v2. The lowest few of each spin were then relaxed in PBE0-D3(BJ), which also gave the harmonic vibrations. That used x2c-TZVPPall on C and H, and the energies' basis on other atoms.", "energies": "Single points on those structures, each with a search for lower electronic states, in x2c-TZVPPall (quadruple zeta from K on) with added diffuse functions, and with no counterpoise correction. Open shells are unrestricted, and so is a singlet where that lowers it. Each species has the spin that is lowest in ωB97M-V, which is the main method. ωB97M(2) is a double hybrid.", "CCSD(T)": "On restricted Hartree–Fock orbitals, in x2c-TZVPPall, plus MP2's change on going to x2c-QZVPPall with added diffuse functions. Hf to Hg instead have cc-pwCVTZ-PP and cc-pwCVQZ-PP, with core potentials. The valence is correlated, with any shells just under it, and the rest is frozen. It isn't extrapolated to a complete basis.", "thermal_terms": "An ideal gas at 1 bar, of rigid rotors with PBE0-D3(BJ)'s unscaled harmonic vibrations. The entropy of modes under about 100 cm⁻¹ is damped by Grimme's formula. Only one conformer counts, so entropies and free energies of floppy molecules are rough. All the methods share these terms, and the spin–orbit shift.", "charges_and_bond_orders": "Intrinsic charges and spin populations come from the DFT code's own form of intrinsic atomic orbitals, and bond orders are Wiberg–Mayer indices in similar orbitals.", "spin_orbit_coupling": "Only degenerate radicals' first-order lowering is counted, from their PBE0 orbitals, or for a free atom from the DFT code's built-in PBE atom."}, "check_against_measurements": "This reaction counts as unchecked, as the check had too few cases like it. On 25 measured binding enthalpies of neutral ligands (mostly CO on transition metals, and amines and ethers on group 13), ωB97M-V is off by a mean of 13 kJ/mol (12%), and misses the marks that were set beforehand.", "check_of_the_search": "Of 139 random reactions that were searched again, with 2.5 times the effort and other random starts, 0 of 263 species and 2 of 32 saddles came out over 4 kJ/mol lower. The largest fall in a barrier was 41 kJ/mol (13%). The reaction enthalpies moved by a mean of 0.1 kJ/mol (0.04%). That leaves out 1 whose repeat hadn't ended.", "products_less_reactants": {"enthalpy_at_298_K_kJ_per_mol": {"ωB97M-V": 11.4, "PBE0-D3(BJ)": 12.1, "r²SCAN-D4": 10.3, "ωB97M(2)": 10.6, "CCSD(T)": 12.4}, "agreement": "The 5 values agree on its sign. They span 2 kJ/mol, or 18% of ωB97M-V's.", "its_parts_kJ_per_mol": {"ωB97M-V electronic energy": 17.1, "spin–orbit shift": 0.0, "PBE0-D3(BJ) zero-point energy": -4.2, "heating to 298 K": -1.5}, "PBE0-D3(BJ)_entropy_at_298_K_J_per_mol_K": 125, "ωB97M-V_Gibbs_energy_at_1_bar_kJ_per_mol": {"298 K": -26, "500 K": -54, "700 K": -81}, "D3(BJ)_dispersion's_part_of_PBE0's_value_kJ_per_mol": 16.7}, "the_broken_bond_in_PBE0-D3(BJ)": {"ligand": "C2H4", "binds": "not bonded to the centre", "distances_Å": {"Ti–C": [4.211, 4.477]}, "sum_of_those_bonds'_orders": 0.0, "ligand's_intrinsic_charge_e": -0.01, "ligand's_Bader_charge_e": 0.0, "electronic_energy_to_part_the_unrelaxed_fragments_kJ_per_mol": 20, "their_relaxation_afterwards_kJ_per_mol": {"the rest": -1, "the ligand": 0}}, "ceilings_on_the_rate": {"method": "A rough ceiling, as no path was searched: the equilibrium constant, times the rate at which the two products would rejoin if every collision of hard spheres 5 Å across did so, and at most kT/h. A barrier to rejoining, a change of spin or the need to line up makes the real rate lower, perhaps by powers of ten. It's the forward rate alone, in the high-pressure limit, so a small molecule at a reactor's pressure can be far slower, and a surface far faster. The rates aren't checked against measurements, and an error of 10 kJ/mol changes one 8-fold at 300 °C. The methods share their entropies, whose error can be tenfold too, and isn't in the spread.", "200 °C": "In every method it's at the cap that kT/h sets, 10^13.0 per s, so the energies don't limit it.", "300 °C": "In every method it's at the cap that kT/h sets, 10^13.1 per s, so the energies don't limit it.", "400 °C": "In every method it's at the cap that kT/h sets, 10^13.1 per s, so the energies don't limit it."}, "species": [{"species": "Ti(NMe2)4(C2H4)", "name": "tetrakis(dimethylamido)(ethylene)titanium", "formula": "C10H28N4Ti", "spin": "singlet", "starts_relaxed": {"by the learned potential": 56, "by DFT, until clearly higher": 3}, "in_PBE0-D3(BJ)": {"bonds_to_the_centre": [{"ligand": "NMe2", "count": 2, "distances_Å": {"Ti–N": 1.915}, "bond_order": 0.91, "relaxed_force_constant_N_per_m": 277, "ligand's_intrinsic_charge_e": -0.35}, {"ligand": "NMe2", "count": 2, "distances_Å": {"Ti–N": 1.892}, "bond_order": 0.98, "relaxed_force_constant_N_per_m": 303, "ligand's_intrinsic_charge_e": -0.31}, {"ligand": "C2H4", "count": 1, "binds": "not bonded to the centre", "distances_Å": {"Ti–C": [4.211, 4.477]}, "sum_of_those_bonds'_orders": 0.0, "ligand's_intrinsic_charge_e": -0.01}], "angles_degrees": {"N–Ti–N": [106, 108, 110, 111, 114]}, "centre's_charge_e": {"intrinsic": 1.32, "Bader": 2.12}, "dipole_moment_D": 0.25, "highest_filled_level_eV": -5.78, "orbital_gap_eV": 5.32, "zero_point_energy_kJ_per_mol": 993.8, "entropy_at_298_K_J_per_mol_K": 701, "strongest_harmonic_infrared_bands_[cm⁻¹,km/mol]": [[990, 199], [994, 438], [2962, 483], [2968, 488], [2996, 280]], "atoms_Å": "Ti 0.000 0.000 0.000; C 0.362 -0.586 2.946; N -0.356 0.059 1.881; C -1.391 0.932 2.371; H -0.301 -1.201 3.573; H 1.142 -1.239 2.550; H 0.843 0.147 3.610; H -1.864 1.479 1.550; H -0.991 1.680 3.072; H -2.181 0.379 2.902; C 2.870 -0.406 -0.915; N 1.638 -0.880 -0.351; C 1.659 -2.285 -0.034; H 3.715 -0.558 -0.228; H 2.800 0.659 -1.138; H 3.117 -0.933 -1.849; H 0.703 -2.609 0.392; H 2.441 -2.527 0.701; H 1.844 -2.903 -0.925; C -2.798 -0.689 -0.709; N -1.398 -0.798 -1.026; C -1.177 -1.481 -2.274; H -2.946 -0.178 0.245; H -3.274 -1.676 -0.626; H -3.344 -0.124 -1.479; H -1.615 -2.490 -2.270; H -0.109 -1.577 -2.477; H -1.633 -0.941 -3.118; C 0.906 2.741 0.157; N 0.160 1.787 -0.624; C -0.397 2.368 -1.815; H 1.299 2.276 1.065; H 0.284 3.595 0.461; H 1.760 3.146 -0.406; H 0.388 2.765 -2.476; H -0.965 1.624 -2.374; H -1.071 3.206 -1.580; C -1.936 -3.238 1.872; C -1.836 -4.004 0.797; H -2.204 -3.648 2.838; H -1.744 -2.171 1.819; H -1.566 -3.584 -0.165; H -2.018 -5.072 0.835"}}, {"species": "Ti(NMe2)4", "name": "tetrakis(dimethylamido)titanium (TDMAT)", "formula": "C8H24N4Ti", "spin": "singlet", "starts_relaxed": {"by the learned potential": 32, "by DFT, until clearly higher": 1}, "in_PBE0-D3(BJ)": {"bonds_to_the_centre": [{"ligand": "NMe2", "count": 4, "distances_Å": {"Ti–N": 1.903}, "bond_order": 0.95, "relaxed_force_constant_N_per_m": 297, "ligand's_intrinsic_charge_e": -0.33}], "angles_degrees": {"N–Ti–N": [109, 110]}, "centre's_charge_e": {"intrinsic": 1.33, "Bader": 2.12}, "dipole_moment_D": 0.01, "highest_filled_level_eV": -5.78, "orbital_gap_eV": 5.34, "zero_point_energy_kJ_per_mol": 855.4, "entropy_at_298_K_J_per_mol_K": 607, "strongest_harmonic_infrared_bands_[cm⁻¹,km/mol]": [[601, 274], [993, 619], [1292, 217], [2964, 1028], [2997, 401]], "atoms_Å": "Ti 0.000 0.000 0.000; C -1.361 -0.550 -2.479; N -1.520 -0.034 -1.143; C -2.874 0.354 -0.856; H -2.006 -1.423 -2.659; H -1.615 0.203 -3.240; H -0.328 -0.861 -2.655; H -3.223 1.143 -1.538; H -2.958 0.728 0.165; H -3.569 -0.493 -0.962; C 0.162 -2.879 -0.083; N 0.926 -1.658 -0.118; C 2.335 -1.890 -0.283; H 0.453 -3.517 0.764; H -0.906 -2.666 0.014; H 0.300 -3.472 -0.999; H 2.879 -0.946 -0.318; H 2.549 -2.435 -1.215; H 2.746 -2.490 0.542; C 1.137 2.187 -1.745; N 1.159 1.412 -0.535; C 2.191 1.835 0.377; H 0.338 1.847 -2.404; H 2.087 2.108 -2.294; H 0.972 3.255 -1.540; H 2.161 1.245 1.298; H 3.194 1.717 -0.060; H 2.080 2.893 0.657; C -0.596 -0.659 2.886; N -0.565 0.277 1.796; C -0.994 1.596 2.184; H -0.255 -1.642 2.559; H 0.053 -0.338 3.715; H -1.610 -0.770 3.296; H -0.932 2.290 1.341; H -2.036 1.597 2.539; H -0.374 2.004 2.996"}}, {"species": "C2H4", "name": "ethylene", "formula": "C2H4", "smiles": "C=C", "spin": "singlet"}], "notes_on_the_results": {"remarks": ["In the lowest form found, C2H4 is only loosely held, over 1.3 times the sum of the covalent radii from the centre."]}, "run_times": ["search over shapes, conformers and spins, with the learned potential OrbMol-v2, 3 runs (6 to 43 atoms): 14 to 1,188 s each on 4 vCPUs (AMD EPYC).", "PBE0-D3(BJ) relaxations and vibrations, in the DFT code, 2 runs (37 to 43 atoms): 271 to 1,002 s each on 16 vCPUs (AMD EPYC).", "single points in four functionals, with PBE0's charges and bond orders, in the DFT code, 2 runs (37 to 43 atoms): 185 to 445 s each on 16 vCPUs (AMD EPYC).", "PBE0-D3(BJ) relaxations and vibrations, in the DFT code (6 atoms): 10 s on 4 vCPUs (AMD EPYC).", "single points in four functionals, with PBE0's charges and bond orders, in the DFT code (6 atoms): 17 s on 4 vCPUs (AMD EPYC).", "CCSD(T) in a triple-zeta basis, and MP2 in a quadruple-zeta one, in the DFT code (43 atoms): 182 s on one H200.", "CCSD(T) in a triple-zeta basis, and MP2 in a quadruple-zeta one, in the DFT code (37 atoms): 105 s on one H100.", "CCSD(T) in a triple-zeta basis, and MP2 in a quadruple-zeta one, in the DFT code (6 atoms): 5 s on 4 vCPUs (AMD EPYC).", "PBE0-D3(BJ) single points of the two unrelaxed fragments, in the DFT code (37 atoms): 36 s on 16 vCPUs (AMD EPYC)."]}